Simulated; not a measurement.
{"formula": "CaF2", "space_group": "Fm-3m", "property": "spin–orbit splittings at the band edges", "method": {"name": "r²SCAN with spin–orbit coupling", "program": "dft", "known_error": "In our tests on 11 semiconductors with no atom heavier than tellurium, r²SCAN's split-off energies were typically 5% under the measured ones (in Carrier and Wei, arXiv:cond-mat/0403409), while its gaps are usually too narrow, and its spin splittings have had only one test against measurement (Sakano et al., arXiv:1205.3005)."}, "notes": ["The bands, and so the gap, were made self-consistent with spin–orbit coupling, with no atom moved.", "The crystal has an inversion, which with time reversal keeps every level twofold, so no band's spins are split.", "The remaining notes are on the crystal's structure and ground state.", "The gap of a halide in r²SCAN is typically 25 to 35% too narrow, by our tests."], "caution": "The crystal's structure or ground state is in some doubt; see the notes after the results.", "structure": {"cell": {"a": 5.439}, "sites": [["Ca", "4a", 0, 0, 0], ["F", "8c", 0.25, 0.25, 0.25]], "relaxed_in": "r²SCAN", "starting_structure": "a measured one from the Crystallography Open Database"}, "values": {"r²SCAN_gap_without_the_coupling_eV": 8.03, "r²SCAN_gap_with_the_coupling_eV": 8.03, "valence_top_at": "X", "conduction_bottom_at": "Γ", "valence_spin_splitting_meV": 0, "valence_spin_splitting_coefficient_α_eV_Å": 0, "conduction_spin_splitting_meV": 0, "conduction_spin_splitting_coefficient_α_eV_Å": 0}, "measured": ["The measured band gap is 12.1 eV, at an unstated temperature, taken here to be of the form with space group Fm-3m (quoted by Osanloo et al., Nature Communications, 2021).", "Another published value of the band gap is 11.8 ± 0.1 eV, at 298 K, by two-photon excitation, on a single crystal, taken here to be of the form with space group Fm-3m (quoted by Rodnyi, Physics of the Solid State, 2024).", "A measured gap includes the effects of vibrations and of spin–orbit coupling, which usually narrow it, and an optical one is lower again by the exciton's binding. Where the gap is indirect, a value that isn't said to be direct or indirect may be the lowest direct gap.", "Measured: band gap 12.0 eV (fluorite).", "Measured: band gap 12.6 eV.", "Measured: band gap 12.1 eV (bulk)."], "ground_state": {"method": "r²SCAN", "program": "dft", "energy_above_hull_meV_per_atom": 0, "magnetic_order": "none"}, "notes_on_the_results": {"notes": ["Without the coupling, neither edge is a threefold level that lies clear of the other bands, so no split-off energy is given.", "The remaining notes are on the crystal's structure and ground state.", "Only estimates put some other structures of this formula higher, so one may still be lower. They rest partly on a stored DFT result in the DFT code's r²SCAN+rVV10, shifted by a fit to the scale of the DFT code's r²SCAN, and partly on a structure that a learned potential relaxed, and DFT didn't."]}, "run_times": {"this_property": ["r²SCAN+SOC single point with band energies (3 atoms, 6×6×6 k-mesh, with a search for the band edges): 3 s on 4 vCPUs (AMD EPYC)."]}}